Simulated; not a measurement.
{"formula": "AuI", "space_group": "Cmme", "property": "spin–orbit splittings at the band edges", "method": {"name": "r²SCAN with spin–orbit coupling", "program": "dft", "known_error": "In our tests on 11 semiconductors with no atom heavier than tellurium, r²SCAN's split-off energies were typically 5% under the measured ones (in Carrier and Wei, arXiv:cond-mat/0403409), while its gaps are usually too narrow, and its spin splittings have had only one test against measurement (Sakano et al., arXiv:1205.3005)."}, "notes": ["The bands, and so the gap, were made self-consistent with spin–orbit coupling, with no atom moved.", "The crystal has an inversion, which with time reversal keeps every level twofold, so no band's spins are split.", "Coordinates of k are in the reciprocal axes of the conventional cell.", "The remaining notes are on the crystal's structure and ground state.", "In our tests on compounds of Rh, Ir, Pd, Pt or Au with oxygen or a halogen, the gap in r²SCAN+rVV10 was typically 30 to 50% narrower than HSE06's, which may itself be too wide.", "With spin–orbit coupling a gap in r²SCAN+rVV10 is usually too narrow, so it needn't be nearer the real one than the gap without."], "caution": "The crystal's structure or ground state is in some doubt; see the notes after the results.", "values": {"r²SCAN_gap_without_the_coupling_eV": 1.35, "r²SCAN_gap_with_the_coupling_eV": 1.2, "valence_top_at": "zone-boundary point k = (0, 0, 0.5)", "conduction_bottom_at": "near k = (0.85, 0, 0)", "valence_spin_splitting_meV": 0, "valence_spin_splitting_coefficient_α_eV_Å": 0, "conduction_spin_splitting_meV": 0, "conduction_spin_splitting_coefficient_α_eV_Å": 0}, "structure": {"cell": {"a": 5.789, "b": 6.155, "c": 7.219}, "sites": [["Au", "4e", 0.25, 0.25, 0], ["I", "4g", 0, 0.25, 0.3048]], "relaxed_in": "r²SCAN+rVV10", "starting_structure": "a calculated one from the Alexandria database"}, "ground_state": {"method": "r²SCAN+rVV10", "program": "dft", "energy_above_hull_meV_per_atom": 6, "magnetic_order": "none"}, "notes_on_the_results": {"notes": ["Without the coupling, neither edge is a threefold level that lies clear of the other bands, so no split-off energy is given.", "The remaining notes are on the crystal's structure and ground state.", "The crystal's relaxation moved far from the starting structure.", "The crystal's relaxation began in space group C2/m with 4 atoms in the primitive cell, and ended within 0.03 Å of the higher symmetry of space group Cmme."]}, "run_times": {"this_property": ["r²SCAN single point, 2 runs (4 atoms): 7 s (64 k-points) and 10 s (300 k-points) on 4 vCPUs (Intel Xeon).", "r²SCAN single point with band energies, 4 runs (4 atoms, 64 k-points): from 8 s (bands at 15 k-points) to 19 s (bands at 134 k-points) on 4 vCPUs (Intel Xeon), summing to 51 s.", "r²SCAN+SOC single point with band energies (4 atoms, 64 k-points, with a search for the band edges over many further k-points): 7 s on 16 vCPUs (Intel Xeon).", "Together these used 6.4 vCPU-minutes."]}}